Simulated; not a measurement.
{"formula": "Ga4AsP3", "space_group": "P-43m", "property": "phonon-limited carrier mobility", "of": {"carriers": "holes"}, "method": {"name": "Iterated Boltzmann equation with all phonons and electron–phonon matrix elements in PBEsol at the structure given, dipoles and quadrupoles included, on bands that our own script fitted to HSE06's, with spin–orbit coupling in the bands but not in the permittivities", "program": "ABINIT 10.8.3, and our DFT code for HSE06's bands", "known_error": "It leaves out defects, dopants and two-phonon scattering, and in our tests on ten mobilities it gave 0.7 to 3.2 times the measured value, and typically 1.7 times."}, "notes": ["The mobility is the ordered model's. Order can split the bands' edges, and scattering by disorder is left out, so the disordered alloy's may be several times lower.", "The remaining notes are on the crystal's structure and ground state.", "The gap in r²SCAN is typically 20 to 30% too narrow, by our tests."], "values": {"drift_mobility_300K_cm2_per_V_s": 330, "weighted_mobility_300K_cm2_per_V_s": 220, "diffusion_coefficient_300K_cm2_per_s": 8.5, "momentum_relaxation_time_300K_fs": 88, "acoustic_branches_share_of_resistance_to_nearest_5_percent": 25, "conductivity_mass_300K_in_electron_masses": 0.47, "density_of_states_mass_of_all_valleys_300K_in_electron_masses": 0.75, "effective_density_of_states_300K_1e19_per_cm3": 1.6, "modelled_seebeck_coefficient_at_1e18_per_cm3_300K_microvolt_per_K": 410, "modelled_highest_power_factor_300K_microwatt_per_cm_K2": 23, "electronic_permittivity": 9.8, "static_permittivity": 11.8, "highest_phonon_energy_meV": 47}, "structure": {"cell": {"a": 5.505}, "sites": [["Ga", "4e", 0.2542, 0.2542, 0.2542], ["As", "1a", 0, 0, 0], ["P", "3c", 0, 0.5, 0.5]], "relaxed_in": "r²SCAN", "starting_structure": "an ordered model of a disordered alloy, made by putting other elements into a structure from the Materials Project or the Crystallography Open Database and relaxing it with the learned potential PET-OMat"}, "ground_state": {"method": "r²SCAN", "program": "our DFT code", "energy_above_hull_meV_per_atom": 6, "magnetic_order": "none"}, "repeats": [{"of": "full electron–phonon transport", "report": ["The mobility of holes wasn't repeated, since on this cell the second code, EPW, could outlast the time that a run is given here."]}], "notes_on_the_results": {"notes": ["The holes lie in one valley at Γ. The band nearest the gap holds 91% of the holes, and the next bands hold the rest.", "The permittivities are PBEsol's, with its gap widened by 0.75 eV, as much as HSE06 widens it between PBEsol's edges. 1/ε∞ − 1/ε₀, together with the polar phonons' energy, sets how strongly those of long wavelength scatter. At shorter wavelengths the scattering keeps more of PBEsol's own screening.", "The Seebeck coefficient and the power factor are from a model with these carriers alone, in which the conductivity is a power of the energy, fitted to the Boltzmann equation's solution. The power factor is the highest within the doping that the model covers, at about 2 × 10¹⁹ per cm³. The model leaves out scattering by dopants, screening by their carriers, and phonon drag. In our tests on 19 samples of seven crystals, within the doping that it covers, the model gave 0.3 to 1.4 times the measured Seebeck coefficients, and typically 0.8 times. It gave 1.2 to 6 times four measured power factors. With a third as many wavevectors the power factor is 12% higher.", "With PBEsol's own bands (conductivity mass 0.49 mₑ) and electronic permittivity (11.4), the mobility would be about the same. With a third as many wavevectors for the carriers, the mobility changes by under 2%."]}, "run_times": {"this_property": ["ABINIT, PBEsol search for band valleys with its ground state (8 atoms, bands with spin–orbit coupling): 23 min on 32 vCPUs (AMD EPYC).", "ABINIT, PBEsol DFPT electron–phonon coupling with its ground state and iterative Boltzmann mobilities (8 atoms, 3×3×3 q-mesh, k-meshes up to 42×42×42 near the band edge, bands with spin–orbit coupling): 2.8 h on 60 vCPUs (AMD EPYC)."]}}